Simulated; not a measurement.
{"formula": "Sc6RhIn5", "space_group": "Cmmm", "property": "orbital make-up of the electronic states", "method": {"name": "r²SCAN, with Löwdin's projections of the states", "program": "our DFT code", "known_error": "In our tests on 61 crystals, our DFT code and VASP agreed within 0.05 eV on a centre and 1 point on a share nine times in ten, but another choice of orbitals often changes a share by 10 to 60% of itself, and typically moves a centre by 0.1 eV, or by 0.3 for an early metal's d and 0.7 for a metal's p."}, "notes": ["Our DFT code projects the states on free atoms' orbitals, made orthogonal by Löwdin's method, and our own script averages over energy, so counts and shares are approximate.", "A shell's centre is the mean energy of the middle 80% of its filled states, over all its element's atoms, and its marks are the means around their 10% and 90% points. Its count includes its share of the bonds, so a formally empty shell has one too.", "Energies are from the Fermi level, and states are counted down to −12 eV, or −17 for Sc 3d, In 5s and In 5p. A shell may have gaps between its marks, so its centre is a mean and needn't be a level. Weight in a distant band can pull a mark far out, and the centre too.", "Densities of states are of both spins, and are converged to about 5%, except beside narrow peaks and in dips. Those at the Fermi level are averaged over about 0.1 eV, so beside a steep edge they take in its tail.", "The rest of the states lies in shells that aren't named, such as most elements' outer s, or in no orbital, as between the atoms. Most metals' empty p shells aren't projected on, so their neighbours' counts and shares take in part of that weight.", "The d shell of Sc is wide enough to take in part of the neighbours' states, so its weight in the filled states and at the Fermi level can be too high.", "These states are calculated without spin–orbit coupling, which would split In 5p."], "structure": {"cell": {"a": 4.984, "b": 14.886, "c": 6.893}, "sites": [["Sc", "4k", 0, 0, 0.2388], ["Sc", "8n", 0, 0.3435, 0.2389], ["Rh", "2b", 0.5, 0, 0], ["In", "2c", 0.5, 0, 0.5], ["In", "4i", 0, 0.1691, 0], ["In", "4j", 0, 0.1735, 0.5]], "relaxed_in": "r²SCAN", "starting_structure": "a calculated one from the Alexandria database"}, "values": {"filled_shells": {"Sc 3d": {"electrons_per_atom": 1.9, "centre_eV": -1.97, "lower_mark_eV": -5.1, "upper_mark_eV": -0.3}, "Rh 4d": {"electrons_per_atom": 8.4, "centre_eV": -2.73, "lower_mark_eV": -3.4, "upper_mark_eV": -1.6}, "In 5s": {"electrons_per_atom": 1.2, "centre_eV": -6.3, "lower_mark_eV": -8.2, "upper_mark_eV": -3.1}, "In 5p": {"electrons_per_atom": 2.5, "centre_eV": -2.82, "lower_mark_eV": -6.1, "upper_mark_eV": -0.9}}, "states_at_the_fermi_level_per_eV_per_atom": 0.53, "mean_states_per_eV_per_atom_in_ranges_from_the_fermi_level": {"−1.5 to 0 eV": 0.47, "−0.3 to 0 eV": 0.41, "0 to 0.3 eV": 0.84, "0 to 1.5 eV": 1.31}, "shares_at_the_fermi_level_percent": {"Sc 3d": 72, "In 5p": 12, "Rh 4d": 9, "In 5s": 2, "the rest": 5}, "states_at_the_fermi_level_per_eV_per_atom_of_its_element": {"Sc 3d": 0.76, "Rh 4d": 0.59, "In 5s": 0.028, "In 5p": 0.15}}, "ground_state": {"method": "r²SCAN", "program": "our DFT code", "energy_above_hull_meV_per_atom": 71, "magnetic_order": "none"}, "notes_on_the_results": {"notes": ["Within 1.5 eV of the Fermi level the density of states, per eV and atom and averaged over about 0.1 eV, is highest (1.62) at +1.10 eV. Within 1.5 eV of the Fermi level it is lowest (0.39) at −0.35 eV."]}, "run_times": {"this_property": ["Our DFT code, r²SCAN single point with density of states (12 atoms, 320 k-points, 1,960-point k-mesh for the density of states): 38 s on 16 vCPUs (AMD EPYC)."]}}